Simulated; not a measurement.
{"formula": "La2B4O9", "space_group": "P-1", "property": "Seebeck coefficient against doping and temperature", "of": {"carriers": "electrons"}, "method": {"name": "Boltzmann equation at a constant relaxation time, on HSE06's bands with spin–orbit coupling, as our own script fitted them to its levels and r²SCAN's", "program": "The DFT code and BoltzTraP2 26.3.1", "known_error": "In our only tests with gaps over 1 eV in r²SCAN, on three oxides and TiCoSb, whose gaps reach 2.2 eV, it fell short of all 14 measured coefficients, typically by a third."}, "notes": ["BoltzTraP2 interpolated the bands from 153 k-points that symmetry leaves distinct, and misses further points near the edges by about 1 meV.", "Each mass is that of one parabolic band with as many electrons and the same conductivity or Seebeck coefficient.", "The values without an axis are for grains of all orientations side by side. In so low a symmetry the axes are the conductivity's principal ones, which are found anew at each doping and temperature.", "While one sign of carrier conducts, the coefficient depends on how the relaxation time changes with energy, and not on its length. The second set of values has scattering in proportion to the density of states, which in doped crystals missed measurements by more, nearly always falling short, and sometimes had the wrong sign.", "The highest power factor is sought among the dopings of 10¹⁷ to 10²¹ per cm³ that give the coefficient the carriers' own sign, and leave the Fermi level within 0.5 eV of the gap.", "Doping only moves the Fermi level in the static crystal's bands, which is crude at 10²¹ per cm³. Phonon drag and polarons are left out, and whether the crystal can be so doped or so heated isn't calculated.", "The remaining notes are on the crystal's structure and ground state.", "The gap in r²SCAN is typically 20 to 30% too narrow, by our tests."], "values": {"net_doping_per_cm3": [1e+18, 1e+19, 1e+20, 1e+21], "seebeck_coefficient_microvolt_per_K": {"300 K": [-689, -491, -294, -113], "600 K": [-748, -550, -351, -152], "900 K": [-771, -573, -374, -172]}, "seebeck_coefficient_with_scattering_by_density_of_states_microvolt_per_K": {"300 K": [-632, -434, -239, -79], "600 K": [-728, -530, -334, -151], "900 K": [-769, -571, -373, -179]}, "seebeck_coefficient_by_axis_microvolt_per_K": {"best conducting": {"300 K": [-696, -498, -301, -116], "600 K": [-749, -551, -352, -152], "900 K": [-768, -569, -370, -166]}, "second": {"300 K": [-665, -467, -272, -114], "600 K": [-753, -555, -357, -164], "900 K": [-790, -591, -393, -197]}, "third": {"300 K": [-689, -491, -294, -100], "600 K": [-737, -539, -340, -142], "900 K": [-766, -567, -368, -168]}}, "conductivity_over_relaxation_time_1e18_per_ohm_m_s": {"300 K": [0.006, 0.06, 0.59, 4.8], "600 K": [0.0042, 0.042, 0.41, 3.6], "900 K": [0.0032, 0.032, 0.32, 2.8]}, "conductivity_over_relaxation_time_by_axis_1e18_per_ohm_m_s": {"best conducting": {"300 K": [0.012, 0.12, 1.1, 9.8], "600 K": [0.0083, 0.083, 0.82, 7.2], "900 K": [0.0064, 0.064, 0.63, 5.6]}, "second": {"300 K": [0.0035, 0.034, 0.33, 2.4], "600 K": [0.0022, 0.022, 0.22, 1.9], "900 K": [0.0018, 0.018, 0.18, 1.6]}, "third": {"300 K": [0.003, 0.03, 0.29, 2.3], "600 K": [0.002, 0.02, 0.19, 1.6], "900 K": [0.0015, 0.015, 0.14, 1.2]}}, "fermi_level_above_the_conduction_band_bottom_eV": {"300 K": [-0.15, -0.09, -0.03, 0.05], "600 K": [-0.35, -0.23, -0.12, 0.02], "900 K": [-0.57, -0.4, -0.21, -0.02]}, "conductivity_mass_in_electron_masses": {"300 K": [4.7, 4.7, 4.8, 5.8], "600 K": [6.8, 6.8, 6.9, 7.9], "900 K": [8.8, 8.8, 8.9, 10]}, "seebeck_mass_in_electron_masses": {"300 K": [4.5, 4.5, 4.5, 4.2], "600 K": [3.6, 3.6, 3.6, 3.1], "900 K": [2.9, 2.9, 2.8, 2.5]}, "highest_power_factor_over_relaxation_time_1e10_W_per_m_K2_s": {"300 K": 7.3, "600 K": 8.8, "900 K": 8.6}, "doping_at_that_power_factor_per_cm3": {"300 K": 5e+20, "600 K": 6e+20, "900 K": 8e+20}, "seebeck_coefficient_at_that_power_factor_microvolt_per_K": {"300 K": -170, "600 K": -192, "900 K": -197}, "gap_of_these_bands_eV": 6.89}, "structure": {"cell": {"a": 6.348, "b": 6.722, "c": 7.707, "alpha": 101.7, "beta": 96.57, "gamma": 102.61}, "sites": [["La", "2i", 0.0414, 0.0936, 0.2811], ["La", "2i", 0.3853, 0.679, 0.3565], ["B", "2i", 0.1291, 0.3574, 0.6579], ["B", "2i", 0.1632, 0.6689, 0.9239], ["B", "2i", 0.2233, 0.3352, 0.9804], ["B", "2i", 0.4928, 0.1568, 0.1824], ["O", "2i", 0.008, 0.7734, 0.0132], ["O", "2i", 0.0485, 0.5327, 0.7508], ["O", "2i", 0.0676, 0.8102, 0.4337], ["O", "2i", 0.257, 0.2675, 0.7957], ["O", "2i", 0.2688, 0.5605, 0.0341], ["O", "2i", 0.2764, 0.4061, 0.5319], ["O", "2i", 0.3181, 0.8494, 0.8849], ["O", "2i", 0.353, 0.2763, 0.1308], ["O", "2i", 0.4389, 0.0586, 0.3161]], "relaxed_in": "r²SCAN", "starting_structure": "a calculated one from the Materials Project"}, "ground_state": {"method": "r²SCAN", "program": "dft", "energy_above_hull_meV_per_atom": 5, "magnetic_order": "none"}, "notes_on_the_results": {"notes": ["The bands are r²SCAN's, corrected by a fit to HSE06's own levels at 52 k-points. Near the edges the fit misses a point that is left out of it by about 13 meV, on average.", "The bands have a gap of 6.89 eV, against a gap of 5.29 eV in r²SCAN with spin–orbit coupling. HSE06 places f bands only roughly, so these results would be unreliable if the narrow f bands of La lay near a band edge, which this calculation doesn't tell.", "Within 0.3 eV of their bottom, the conduction bands have minima at the zone-boundary point k = (0.5, −0.5, 0) (one valley), at the zone-boundary point k = (0, 0, 0.5) (one valley, 0.25 eV higher) and at the zone-boundary point k = (0, 0.5, 0) (one valley, 0.28 eV higher). Here k is in the reciprocal axes of the conventional cell. Near the conduction band's bottom the fit misses one of HSE06's own levels by 42 meV, so a valley there may be only the fit's, and the electrons' masses and coefficients may be well off. Valleys with a barrier of under 15 meV between them count as one."]}, "run_times": {"this_property": ["r²SCAN+SOC single point with band energies, 5 runs (30 atoms, 36 k-points): from 14 s (bands at 10 k-points) to 85 s (bands at 54 k-points) on 16 vCPUs, summing to 3.9 min.", "Gaussian-process model of a hybrid's correction to the bands, 4 runs: 1 to 5 s each on 4 vCPUs (Intel Xeon), summing to 11 s.", "HSE06+SOC single point with band energies, 6 runs (30 atoms, 18 k-points, light settings): from 57 s (bands at 9 k-points) to 3.0 min (bands at 6 k-points) on 32 vCPUs, summing to 12 min.", "BoltzTraP2, band interpolation and Boltzmann transport (30 atoms, 27 bands, 153 irreducible k-points): 8 s on 4 vCPUs (Intel Xeon).", "BoltzTraP2, band interpolation and search for valleys (30 atoms, 27 bands, 153 irreducible k-points): 3 s on 4 vCPUs (Intel Xeon).", "Together these used 7.4 vCPU-hours."]}}